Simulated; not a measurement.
{"property": "segregation of a dopant, solute or vacancy to a planar fault", "host": "Cu", "host_structure": "fcc", "fault": "intrinsic stacking fault on (1 1 1)", "guest": "Ga on a site of Cu", "series": ["Guests on sites of Cu at the intrinsic stacking fault on (1 1 1) in fcc Cu"], "definition": "A segregation energy is that of the cell with the guest at a site, less that with it at the reference, 11.4 Å from the fault's middle. A negative one means that the fault binds the guest.", "method": "r²SCAN, with plane waves and PAW, in a fixed periodic cell of 132 sites, in which the faults lie 23 Å apart and the guest 8.8 Å from its images. The learned potential PET-MAD, which knows no charge, relaxed 15 starts, with the guest or its neighbours pushed off each site. r²SCAN relaxed every atom, from each ideal site, keeping each start's symmetry. The plane waves faded out smoothly about a cutoff of 450 eV, with Gaussian smearing of 0.2 eV, and energies are taken to zero width. It was relaxed on 4×4×1 k-points, and its energy is on 7×7×2. The DFT code's search for lower electronic states ran on each final structure, on the coarser mesh, and included magnetic ones. PBEsol and RPBE repeated the main sites as single points on r²SCAN's structures, at 360 and 360 eV. The structures were scaled by 0.997 for PBEsol and 1.027 for RPBE, which brings the pure host to that functional's own volume. There is no spin–orbit coupling, and no vibration or temperature. Neighbours are listed out to 3.08 Å, or to 1.22 times the nearest one's distance if that is more.", "known_errors": "No segregation energy has been checked directly. The changes that they imply in an intrinsic fault's energy missed their check against four measured alloys of Cu and Ag, with 5 to 10% of solute: all fell, as measured, but the median error was 75% (8 mJ/m²), and the three of Cu fell too far. Wider or longer cells, or denser k-meshes, moved the energies of ten substitutional solutes in nonmagnetic elemental metals by 0.005 eV (5%) on average, and at most by 0.02. Larger cells weren't tried in compounds. A search with three times the starts and no symmetry changed one of 13 cases drawn at random, none of them an interstitial, by over 0.01 eV. That was Ni in TiN, by 0.06, which can leave its site in several directions. A metal's expansion is an estimate, corrected by the finer mesh's stress and a guessed stiffness, and can differ by 0.05 Å from its relaxed structure's.", "segregation_energy_on_the_site_nearest_the_fault's_middle_eV": {"r2SCAN": -0.065, "PBEsol": -0.068, "RPBE": -0.048}, "agreement": "The methods agree on the sign. They span 0.02, or 33% of their mean size.", "sites": [{"height_ang": -1.04, "segregation_energy_eV": {"r2SCAN": -0.065, "PBEsol": -0.068, "RPBE": -0.048}, "r2SCAN": {"without_the_guest": {"stacking": "hexagonal", "neighbours_ang": "9 Cu at 2.529, 3 Cu at 2.535", "bader_charge_e": 0.0}, "neighbours_ang": "6 Cu at 2.545, 6 Cu at 2.554", "move_off_the_site_ang": 0.01, "bader_charge_e": 0.27, "segregation_on_the_coarser_mesh_eV": -0.056}}, {"height_ang": -3.1, "segregation_energy_eV": {"r2SCAN": -0.021, "PBEsol": -0.024, "RPBE": -0.015}, "r2SCAN": {"without_the_guest": {"stacking": "cubic", "neighbours_ang": "12 Cu at 2.528", "bader_charge_e": 0.0}, "neighbours_ang": "6 Cu at 2.545, 6 Cu at 2.552", "move_off_the_site_ang": 0.01, "bader_charge_e": 0.27, "segregation_on_the_coarser_mesh_eV": -0.026}}, {"height_ang": -5.17, "segregation_energy_eV": {"r2SCAN": -0.001}, "r2SCAN": {"without_the_guest": {"stacking": "cubic", "neighbours_ang": "12 Cu at 2.528", "bader_charge_e": 0.0}, "neighbours_ang": "6 Cu at 2.545, 6 Cu at 2.551", "move_off_the_site_ang": 0.0, "bader_charge_e": 0.27, "segregation_on_the_coarser_mesh_eV": -0.011}}, {"height_ang": -9.3, "segregation_energy_eV": {"r2SCAN": 0.001}, "r2SCAN": {"without_the_guest": {"stacking": "cubic", "neighbours_ang": "12 Cu at 2.528", "bader_charge_e": 0.0}, "neighbours_ang": "6 Cu at 2.545, 6 Cu at 2.552", "move_off_the_site_ang": 0.0, "bader_charge_e": 0.27, "segregation_on_the_coarser_mesh_eV": 0.0}}, {"height_ang": 11.36, "role": "the reference", "stands_at_eV": 0.0, "r2SCAN": {"without_the_guest": {"stacking": "cubic", "neighbours_ang": "12 Cu at 2.528", "bader_charge_e": 0.0}, "neighbours_ang": "6 Cu at 2.545, 6 Cu at 2.552", "move_off_the_site_ang": 0.0, "bader_charge_e": 0.27}}], "change_in_the_fault's_energy_for_each_percent_of_those_sites_mJ_per_m2": {"about": "It's an estimate for dilute guests spread at random, with no segregation. One part sums the energies on the 6 atomic planes of Cu nearest the fault, and is uncertain by about 0.9, from the reference alone. The other is from the fault's own stress, as each per cent changes the lattice by +0.083%, taken as alike along all axes.", "r2SCAN": -4.8, "its_parts": {"from_the_sites": -5.0, "from_the_lattice": 0.3}}, "relaxation_volume_at_the_reference_from_the_cell's_pressure_r2SCAN_ang3": 2.9, "clean_fault_r2SCAN": {"energy_mJ_per_m2": 50.4, "expansion_along_the_normal_ang": 0.01, "volume_for_each_site_ang3": 11.43}, "perfect_crystal_r2SCAN": {"space_group": "Fm-3m (225)", "unstrained_cell_to_which_the_indices_refer": {"a_ang": 3.576, "b_ang": 3.576, "c_ang": 3.576, "alpha": 90.0, "beta": 90.0, "gamma": 90.0}, "bulk_modulus_at_fixed_shape_and_sites_GPa": 162}, "structures_r2SCAN": {"about": "The atoms are those nearest the guest, in Å from it, with z along the fault's normal.", "cell_ang": [[7.585, -4.379, 0.0], [0.0, 8.759, 0.0], [0.0, 0.0, 22.719]], "at_a_height_of_-1.04_ang": ["Ga 0.000 0.000 0.000", "Cu 1.272 2.205 -0.005", "Cu 2.545 -0.001 -0.005", "Cu -1.274 -2.204 -0.005", "Cu 1.274 -2.204 -0.005", "Cu -2.545 -0.001 -0.005", "Cu -1.272 2.205 -0.005", "Cu 1.275 0.736 2.086", "Cu 0.000 -1.472 2.086", "Cu -1.275 0.736 2.086", "Cu 1.273 0.735 -2.088", "Cu 0.000 -1.470 -2.088", "Cu -1.273 0.735 -2.088", "Cu -2.532 -1.462 2.078", "Cu 2.532 -1.462 2.078", "Cu 0.000 2.924 2.078", "Cu -2.533 -1.462 -2.082", "Cu 2.533 -1.462 -2.082", "Cu 0.000 2.925 -2.082", "Cu 0.000 0.000 4.147", "Cu 3.790 2.188 -0.005", "Cu 0.000 -4.376 -0.005", "Cu -3.790 2.188 -0.005", "Cu 1.265 -3.654 2.075", "Cu -2.532 2.922 2.075", "Cu 1.265 -3.653 -2.079", "Cu -2.531 2.922 -2.079", "Cu -1.264 -0.730 -4.146", "Cu 0.000 1.459 -4.146", "Cu 1.264 -0.730 -4.146"], "at_the_reference": ["Ga 0.000 0.000 0.000", "Cu 1.273 2.204 0.000", "Cu 2.545 0.000 0.000", "Cu -1.273 -2.204 0.000", "Cu 1.273 -2.204 0.000", "Cu -2.545 0.000 0.000", "Cu -1.273 2.204 0.000", "Cu 1.274 0.735 -2.086", "Cu -1.274 -0.735 2.086", "Cu 1.274 -0.735 2.086", "Cu 0.000 -1.471 -2.086", "Cu 0.000 1.471 2.086", "Cu -1.274 0.735 -2.086", "Cu 2.532 1.462 2.075", "Cu -2.532 -1.462 -2.075", "Cu 0.000 -2.923 2.075", "Cu 2.532 -1.462 -2.075", "Cu -2.532 1.462 2.075", "Cu 0.000 2.923 -2.075", "Cu 3.793 2.190 0.000", "Cu 0.000 4.379 0.000", "Cu 3.793 -2.190 0.000", "Cu 2.532 -2.921 2.070", "Cu 1.264 -3.653 -2.070", "Cu -1.264 3.653 2.070", "Cu -2.532 2.921 -2.070", "Cu 1.264 0.730 4.142", "Cu -1.264 -0.730 -4.142", "Cu 0.000 -1.459 4.142", "Cu 1.264 -0.730 -4.142"]}, "run_times": ["r²SCAN relaxation of the perfect crystal, in the DFT code (1 atoms): 12 s on 8 vCPUs (AMD EPYC).", "r²SCAN relaxation of a fault, with single points of it and of the perfect crystal, in the DFT code (11 atoms): 221 s on 16 vCPUs (AMD EPYC).", "a search of a guest's sites and forms on the learned potential PET-MAD (132 atoms): 72 s on 16 vCPUs (AMD EPYC).", "r²SCAN runs of the wide cell without a guest, in the DFT code, 2 runs (132 atoms): 40 to 160 s each on 16 vCPUs (AMD EPYC).", "r²SCAN relaxation and single point of a guest at one site, in the DFT code, 5 runs (132 atoms): 587 to 1,173 s each on 16 vCPUs (AMD EPYC).", "PBEsol search for the perfect crystal's volume, in the DFT code (1 atoms): 4 s on 8 vCPUs (AMD EPYC).", "PBEsol single points on r²SCAN's structures, in the DFT code, 3 runs (132 atoms): 222 to 459 s each on 16 vCPUs (AMD EPYC).", "RPBE search for the perfect crystal's volume, in the DFT code (1 atoms): 6 s on 8 vCPUs (AMD EPYC).", "RPBE single points on r²SCAN's structures, in the DFT code, 3 runs (132 atoms): 237 to 599 s each on 16 vCPUs (AMD EPYC)."]}